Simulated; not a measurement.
{"formula": "La2MgAu3Ge4", "space_group": "P-4m2", "property": "electric field gradients and quadrupole couplings", "method": {"name": "r²SCAN", "program": "dft", "known_error": "These runs use's own PAW data, which differ from the ground state's."}, "notes": ["The gradients are for atoms at rest. Vzz is the tensor's principal value of largest size. A coupling is the size of eQVzz/h, for the isotope's tabulated quadrupole moment Q (Stone, IAEA, INDC(NDS)-0833, 2021). A site's number counts its element's sites in the structure's order.", "Spin–orbit coupling is left out, which can move the gradients at and beside Au. In our tests it moved some heavy elements' by next to nothing, and Bi's in Bi₂Se₃ by over half."], "caution": "Some of these results are doubtful; see the notes after them.", "values": {"sites": {"La": {"Vzz_1e21_V_per_m2": 6.22, "asymmetry": 0.22, "isotope": "139La", "quadrupole_coupling_size_MHz": 31.0, "highest_NQR_line_MHz": 6.61}, "Mg": {"Vzz_1e21_V_per_m2": -1.02, "asymmetry": 0.0, "isotope": "25Mg", "quadrupole_coupling_size_MHz": 4.91, "highest_NQR_line_MHz": 1.47}, "Au1": {"Vzz_1e21_V_per_m2": -5.08, "asymmetry": 0.0, "Vzz_axis": "along c", "isotope": "197Au", "quadrupole_coupling_size_MHz": 67.3, "highest_NQR_line_MHz": 33.6}, "Au2": {"Vzz_1e21_V_per_m2": -4.56, "asymmetry": 0.27, "Vzz_axis": "along c (towards a neighbouring Ge)", "isotope": "197Au", "quadrupole_coupling_size_MHz": 60.3, "highest_NQR_line_MHz": 30.5}, "Ge1": {"Vzz_1e21_V_per_m2": -9.0, "asymmetry": 0.0, "isotope": "73Ge", "quadrupole_coupling_size_MHz": 42.6, "highest_NQR_line_MHz": 7.11}, "Ge2": {"Vzz_1e21_V_per_m2": -9.82, "asymmetry": 0.0, "isotope": "73Ge", "quadrupole_coupling_size_MHz": 46.5, "highest_NQR_line_MHz": 7.76}, "Ge3": {"Vzz_1e21_V_per_m2": -6.7, "asymmetry": 0.14, "isotope": "73Ge", "quadrupole_coupling_size_MHz": 31.8, "highest_NQR_line_MHz": 5.29}}}, "structure": {"cell": {"a": 4.415, "c": 10.912}, "sites": [["La", "2g", 0, 0.5, 0.2556], ["Mg", "1a", 0, 0, 0], ["Au", "1b", 0.5, 0.5, 0], ["Au", "2g", 0, 0.5, 0.6279], ["Ge", "1c", 0.5, 0.5, 0.5], ["Ge", "1d", 0, 0, 0.5], ["Ge", "2g", 0, 0.5, 0.8594]], "relaxed_in": "r²SCAN", "starting_structure": "a calculated one from the Alexandria database"}, "ground_state": {"method": "r²SCAN", "program": "dft", "energy_above_hull_meV_per_atom": 44, "magnetic_order": "none"}, "notes_on_the_results": {"notes": ["At Au2, a coarser mesh of k-points changes the gradient by 8%.", "By Löwdin's projections in the DFT code, Au1's d orbitals hold 9.62 electrons, and dxy + dx²−y² − (dxz + dyz)/2 − dz² is +0.03, with z along the axis of Vzz; Au2's d orbitals hold 9.52 electrons, and dxy + dx²−y² − (dxz + dyz)/2 − dz² is 0.00, with z along the axis of Vzz. These counts move charge from anions to cations, so they compare only between sites with like neighbours, and to about 0.03 electron. A positive imbalance makes Vzz more positive, but uneven p orbitals, which aren't counted, often outweigh it.", "The gradient at Au1 and Au2 is less sure than the known error says. Those of linear gold(I) were 11 to 38% too small, and those of square-planar gold(III) up to 1.9 mm/s off, most of all where the measured one is near zero.", "At La, Mg, Ge1, Ge2 and Ge3, a coarser mesh of k-points may change the gradient by up to a quarter, or by 0.04 × 10²¹ V/m² where it is small."]}, "run_times": {"this_property": ["r²SCAN single point with electric field gradients (10 atoms, 1,960 k-points): 89 s on 4 vCPUs (Intel Xeon).", "r²SCAN single point with electric field gradients on a coarser k-mesh as a check (10 atoms, 800 k-points): 1.8 min on 4 vCPUs (Intel Xeon).", "r²SCAN single point (10 atoms, 384 k-points): 31 s on 4 vCPUs (AMD EPYC).", "Together these used 15 vCPU-minutes."]}}